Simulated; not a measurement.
{"formula": "YPd2F11", "space_group": "I4/mcm", "property": "electric field gradients and quadrupole couplings", "method": {"name": "r²SCAN", "program": "dft", "known_error": "In our tests on 74 crystals, 83 quadrupole couplings of various elements lay typically 10% from the measured ones, and within 25% four times in five, though small ones can be far off."}, "notes": ["The gradients are for atoms at rest. Vzz is the tensor's principal value of largest size. A site's number counts its element's sites in the structure's order.", "The remaining notes are on the crystal's structure and ground state.", "In our tests on compounds of Rh, Ir, Pd, Pt or Au with oxygen or a halogen, the gap in r²SCAN was typically 30 to 50% narrower than HSE06's, which may itself be too wide."], "values": {"sites": {"Y": {"Vzz_1e21_V_per_m2": 4.45, "asymmetry": 0.0}, "Pd": {"Vzz_1e21_V_per_m2": null}, "F1": {"Vzz_1e21_V_per_m2": 24.8, "asymmetry": 0.07, "Vzz_axis": "at right angles to c (towards a neighbouring Pd)"}, "F2": {"Vzz_1e21_V_per_m2": 34.3, "asymmetry": 0.01, "Vzz_axis": "at right angles to c (towards a neighbouring Pd)"}, "F3": {"Vzz_1e21_V_per_m2": 22.5, "asymmetry": 0.08, "Vzz_axis": "towards a neighbouring Pd"}}}, "structure": {"cell": {"a": 8.67, "c": 10.155}, "sites": [["Y", "4a", 0, 0, 0.25], ["Pd", "8h", 0.1661, 0.6661, 0], ["F", "4d", 0, 0.5, 0], ["F", "8h", 0.3153, 0.8153, 0], ["F", "32m", 0.0613, 0.2172, 0.3661]], "relaxed_in": "r²SCAN", "starting_structure": "a calculated one from the Alexandria database"}, "ground_state": {"method": "r²SCAN", "program": "dft", "energy_above_hull_meV_per_atom": 52, "magnetic_order": "none"}, "notes_on_the_results": {"notes": ["In 10²¹ V/m², Vzz comes out as −1.79 (asymmetry 0.36) at Pd. That isn't given as a value, since it's what is left of large parts that cancel, on which our codes have disagreed.", "By Löwdin's projections, F1's p orbital along the axis of Vzz holds 1.65 electrons, and the two across it 1.96 each on average; F2's p orbital along the axis of Vzz holds 1.47 electrons, and the two across it 1.99 each on average; F3's p orbital along the axis of Vzz holds 1.64 electrons, and the two across it 1.96 each on average. These counts move charge from anions to cations, so they compare only between sites with like neighbours, and to about 0.03 electron. In our tests such counts followed large changes of a gradient, but not always those of about 10%."]}, "run_times": {"this_property": ["r²SCAN single point with electric field gradients (28 atoms, 5×5×5 k-mesh): 23 s on 4 vCPUs (AMD EPYC).", "r²SCAN single point (28 atoms, 5×5×5 k-mesh): 37 s on 4 vCPUs (AMD EPYC).", "Together these used 4.0 vCPU-minutes."]}}